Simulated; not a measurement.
{"formula": "HfSe2S", "space_group": "P2_1/m", "property": "orbital make-up of the electronic states", "method": {"name": "r²SCAN+rVV10, with Löwdin's projections of the states", "program": "our DFT code", "known_error": "In our tests on 61 crystals, our DFT code and VASP agreed within 0.05 eV on a centre and 1 point on a share nine times in ten, but another choice of orbitals often changes a share by 10 to 60% of itself, and typically moves a centre by 0.1 eV, or by 0.3 for an early metal's d and 0.7 for a metal's p."}, "notes": ["Our DFT code projects the states on free atoms' orbitals, made orthogonal by Löwdin's method, and our own script averages over energy, so counts and shares are approximate.", "A shell's centre is the mean energy of the middle 80% of its filled states, over all its element's atoms, and its marks are the means around their 10% and 90% points. Its count includes its share of the bonds, so a formally empty shell has one too.", "Energies are from the valence-band top, and states are counted down to −17 eV. A shell may have gaps between its marks, so its centre is a mean and needn't be a level. Weight in a distant band can pull a mark far out, and the centre too.", "The shares of the highest filled and the lowest empty state are means over any states that are degenerate with them. Those within 0.3 eV can differ, since a flatter band nearby can outweigh that state.", "The rest of the states lies in shells that aren't named, such as most elements' outer s, or in no orbital, as between the atoms. Most metals' empty p shells aren't projected on, so their neighbours' counts and shares take in part of that weight.", "These states are calculated without spin–orbit coupling, which would split Hf 5d and Se 4p."], "caution": "The crystal's structure or ground state is in some doubt; see the notes after the results.", "values": {"filled_shells": {"Hf 5d": {"electrons_per_atom": 2.7, "centre_eV": null, "lower_mark_eV": null, "upper_mark_eV": -0.8}, "Se 4p": {"electrons_per_atom": 4.2, "centre_eV": -2.88, "lower_mark_eV": -6.2, "upper_mark_eV": -0.7}, "S 3p": {"electrons_per_atom": 4.6, "centre_eV": -2.93, "lower_mark_eV": -5.0, "upper_mark_eV": -1.2}}, "shares_within_0.3_eV_of_the_valence_band_top_percent": {"Se 4p": 66, "Hf 5d": 24, "S 3p": 8, "the rest": 2}, "shares_within_0.3_eV_of_the_conduction_band_bottom_percent": {"Se 4p": 81, "Hf 5d": 6, "S 3p": 2, "the rest": 11}, "shares_of_the_highest_filled_state_percent": {"Se 4p": 68, "Hf 5d": 31, "the rest": 1}, "shares_of_the_lowest_empty_state_percent": {"Se 4p": 80, "Hf 5d": 6, "S 3p": 4, "the rest": 11}}, "structure": {"cell": {"a": 5.252, "b": 3.671, "c": 9.333, "beta": 97.67}, "sites": [["Hf", "2e", 0.2165, 0.25, 0.3534], ["Se", "2e", 0.0535, 0.25, 0.8219], ["Se", "2e", 0.6078, 0.25, 0.8287], ["S", "2e", 0.7377, 0.25, 0.4511]], "relaxed_in": "r²SCAN+rVV10", "starting_structure": "a calculated one from the Open Quantum Materials Database"}, "ground_state": {"method": "r²SCAN+rVV10", "program": "our DFT code", "energy_above_hull_meV_per_atom": 0, "magnetic_order": "none"}, "notes_on_the_results": {"notes": ["Part of Hf 5d lies far down, among the s bands, which pull its lower mark down to −11.5 eV, and can pull its centre too, which comes out at −3.54 eV, so neither is given as a value.", "The remaining notes are on the crystal's structure and ground state.", "At its size, the gap in r²SCAN+rVV10 is typically 20 to 40% too narrow, by our tests, and can be under half the real one."]}, "run_times": {"this_property": ["Our DFT code, r²SCAN+rVV10 single point with density of states (8 atoms, 192 k-points, 990-point k-mesh for the density of states): 26 s on 16 vCPUs (AMD EPYC)."]}}